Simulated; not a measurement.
{"formula": "Y(HCO2)3", "space_group": "R3m", "property": "large polarons", "method": {"name": "r²SCAN, by Fröhlich's model and Feynman's solution of it, from the band masses, the Born charges and the vibrations at Γ", "program": "dft", "known_error": "In our tests on six simple semiconductors and halides, the electrons' coupling lay within 20% of the value that follows from measurements in five (listed by Devreese, arXiv:cond-mat/0004497) and was half of it in CuCl (whose measured phonon we took from memory), and holes, edges of d or f bands and compounds of Pb, Bi or Po weren't tested."}, "notes": ["Masses are in electron masses, at the polar phonons' energy from each band edge, and α is the Fröhlich coupling. The model leaves out short-range forces, which can trap a carrier whatever its α.", "Here k is in the reciprocal vectors of the cell that is given.", "The remaining notes are on the crystal's structure and ground state.", "The gap in r²SCAN is typically 20 to 30% too narrow, by our tests."], "values": {"electron_frohlich_coupling": 3.81, "electron_polaron_binding_meV": 217, "electron_polaron_mass_m_e": 3.1, "hole_frohlich_coupling": 6.65, "hole_polaron_binding_meV": null, "hole_polaron_mass_m_e": null, "mean_longitudinal_polar_phonon_meV": 54}, "structure": {"cell": {"a": 10.361, "c": 3.963}, "sites": [["Y", "3a", 0, 0, 0], ["H", "9b", 0.1612, 0.8388, 0.4754], ["C", "9b", 0.1796, 0.8204, 0.2119], ["O", "9b", 0.1315, 0.8685, 0.9831], ["O", "9b", 0.2492, 0.7508, 0.1608]], "relaxed_in": "r²SCAN", "starting_structure": "a calculated one from the Materials Project"}, "ground_state": {"method": "r²SCAN", "program": "dft", "energy_above_hull_meV_per_atom": 129, "magnetic_order": "none"}, "notes_on_the_results": {"notes": ["ε∞ is 2.96 and ε₀ is 7.34, and 1/ε∞ − 1/ε₀, as a mean over directions, is 0.201. The longitudinal polar modes that screen most lie between 33 and 207 meV. One mean stands for them only roughly.", "Electrons, at the zone-boundary point k = (0, 1, 0.5): the conductivity mass is 1.3, and α uses ⟨√m⟩² = 1.3, over 2 bands. Summed over the polar modes, α is 3.81, and with a mean phonon of 54 meV the length √(ħ/2mω) is 7.4 Å. The polaron is bound by 217 meV, and its mass is 3.1. The bands' mixing, which is left out, would make the polaron heavier.", "Holes, at the zone-boundary point k = (0, 1, 0.5): the conductivity mass is 1.9, and α uses ⟨√m⟩² = 4.0, over 2 bands. Summed over the polar modes, α is 6.65, and with a mean phonon of 57 meV the length √(ħ/2mω) is 4.1 Å. The polaron is bound by 431 meV, and its mass is 860. With the band's anisotropy, the coupling is taken to add to the polaron's mass as α = 13.20 would in a round band. The bands' mixing, which is left out, would make the polaron heavier. By direction and band, the masses run from about 0.56 to 43 or more, so one mass stands for them only roughly. The polaron's binding and mass count as no value, since so strongly coupled a carrier may well trap itself and hop, which a large polaron's model doesn't describe."]}, "run_times": {"this_property": ["r²SCAN DFPT Γ-point phonons, permittivity and Born charges with their ground state (13 atoms, 112 k-points, further k-points of its own for the field's response): 20 s on 16 vCPUs (Intel Xeon).", "r²SCAN single point with band energies (13 atoms, 112 k-points, bands at 56 k-points): 9 s on 4 vCPUs (AMD EPYC).", "Together these used 5.9 vCPU-minutes."]}}